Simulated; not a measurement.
{"material": "Na(110) on HfO₂(001) (tetragonal zirconia structure)", "family": "metal films on oxides and halides", "design": {"metal": "Na(110)", "substrate": "t-HfO2(001)"}, "interface": "Na(110) on HfO₂(001) (tetragonal zirconia structure)", "metal_structure": "bcc", "model": "A clean film on a clean face, at 0 K. It is strained to a common cell with at least six of its atoms to a layer, and never to a smaller one or a multiple of that, even where the two lattices match, so it usually meets the face at many different sites. The work of adhesion is the work to part them, or twice the metal's surface energy if that is less. The contact angle follows from it by the Young–Dupré equation.", "method": "r²SCAN+rVV10 with PAW at 450 eV, in the DFT code. The learned potential PET-MAD searched for the face's reconstruction and the film's placing, and DFT relaxed the lowest that it found, with the ceramic's lower half held and the film's outer layers rigid. There is no dipole correction. Each material's crystal and surface energy, and an insulator's band edges, were calculated once beforehand, and aren't among this design's timed runs.", "check_against_measurements": {"summary": "The work of adhesion was compared with published wetting, mostly read at second hand (Harding 1970, Ogino 1973, Li 1992, Gladkikh 2015, and others). Nearly all is of liquid drops, whose works were divided by 0.78, the median ratio of the liquids' measured tensions to the calculated surface energies. On 46 pairs, changes were 0.73 J/m² off, against 0.84 for predicting none, but changes of substrate alone were no better than predicting none, and Fe, Co and Ni on silica came out about 1 J/m² too low. So the least change is supported only for a change of metal. A single contact angle, fitted to all pairs, does better, at 0.60. Pairs that reacted in the laboratory were left out, though some are allowed here, such as Ti on MgO. The angle was not scored, and the height and the barrier are unchecked. Three pairs that were found later, on Y₂O₃ and BaTiO₃, were missed by 0.4 to 0.6 J/m², and leave those figures nearly as they are. Only 16 of the listed crystals were compared, so the rest are unchecked, as are films of Sb, Bi and compounds.", "properties": {"work of adhesion": {"bar": "missed, with an error in a change of 0.73 J/m² where at most 0.45 was allowed, and 73% of signs right where 80% were needed", "least_change_taken_as_resolved": "0.8 J/m²"}}, "failed": {"a work of adhesion's change between two substrates": "an error in a change of 0.68 J/m², against a bar of 0.45 and 0.60 for predicting no change"}}, "caution": "Some of these results are doubtful; see the notes after them.", "work_of_adhesion_J_per_m2": 0.53, "work_to_part_J_per_m2": 0.71, "work_to_part_before_sides_relax_J_per_m2": 0.95, "work_to_part_by_PET_MAD_J_per_m2": 0.78, "given_back_as_sides_relax_J_per_m2": {"film": 0.09, "ceramic": 0.16}, "contact_angle_degrees": 0, "metal_surface_energy_J_per_m2": 0.26, "ceramic_surface_energy_mean_of_both_faces_J_per_m2": 1.74, "first_layer_above_highest_ceramic_atom_angstrom": 1.62, "first_layer_to_nearest_ceramic_atom": {"Na–O": {"least_angstrom": 2.37, "mean_angstrom": 2.41, "film_atoms": 8, "film_atoms_near_the_least": 8, "near_means_within_angstrom": 0.35}, "Na–Hf": {"least_angstrom": 3.47, "mean_angstrom": 3.55, "film_atoms": 8, "film_atoms_near_the_least": 8, "near_means_within_angstrom": 0.35}}, "in_the_top_angstrom_of_a_cell_of_the_bare_face": "1 O and 1 Hf", "area_angstrom2": 101.9, "film_principal_strains": [0.0456, -0.0278], "angle_as_laid_between_film_shortest_in_plane_bond_and_face_shortest_repeat_degrees": 14.0, "k_mesh": [4, 2, 1], "electron_barrier_with_HSE06_edges_eV": 1.01, "ceramic_HSE06_gap_on_its_mesh_eV": 6.36, "barrier_range_over_the_middle_atoms_eV": 0.23, "barrier_definition": "The bulk's HSE06 conduction edge, lined up on the electrostatic potential at the slab's middle atoms, less the slab's r²SCAN+rVV10 Fermi level. The range is the span of those atoms' line-ups. That span is between single sites of a thin, relaxed slab, and isn't the mean's error. In 173 test designs the innermost atoms alone moved the mean by at most about 0.25 eV.", "bulk_HSE06_and_r2SCAN_edges_seconds_on_16_CPUs": 11, "structure_relaxed_by_PET_MAD": {"cell_angstrom": [[-7.137, 0.0, 0.0], [-3.569, -14.274, 0.0], [0.0, 0.0, 31.776]], "elements": ["O", "O", "O", "O", "O", "O", "O", "O", "Hf", "Hf", "Hf", "Hf", "Hf", "Hf", "Hf", "Hf", "O", "O", "O", "O", "O", "O", "O", "O", "O", "O", "O", "O", "O", "O", "O", "O", "Hf", "Hf", "Hf", "Hf", "Hf", "Hf", "Hf", "Hf", "O", "O", "O", "O", "O", "O", "O", "O", "O", "O", "O", "O", "O", "O", "O", "O", "Hf", "Hf", "Hf", "Hf", "Hf", "Hf", "Hf", "Hf", "O", "O", "O", "O", "O", "O", "O", "O", "O", "O", "O", "O", "O", "O", "O", "O", "Hf", "Hf", "Hf", "Hf", "Hf", "Hf", "Hf", "Hf", "O", "O", "O", "O", "O", "O", "O", "O", "Na", "Na", "Na", "Na", "Na", "Na", "Na", "Na", "Na", "Na", "Na", "Na", "Na", "Na", "Na", "Na", "Na", "Na", "Na", "Na", "Na", "Na", "Na", "Na", "Na", "Na", "Na", "Na", "Na", "Na", "Na", "Na"], "positions_angstrom": [[-5.413, -10.703, 5.5], [-5.413, -7.135, 5.5], [-5.413, -3.566, 5.5], [-8.982, -10.703, 5.5], [-1.844, -7.135, 5.5], [-1.844, -3.566, 5.5], [-5.413, -14.272, 5.5], [-8.982, -14.272, 5.5], [-7.2, -10.704, 6.44], [-7.2, -7.135, 6.44], [-7.2, -3.566, 6.44], [-3.631, -10.704, 6.44], [-3.631, -7.135, 6.44], [-3.631, -3.566, 6.44], [-7.2, -14.272, 6.44], [-3.631, -14.272, 6.44], [-7.196, -8.92, 7.374], [-7.196, -5.351, 7.374], [-7.196, -1.782, 7.374], [-3.628, -8.92, 7.374], [-3.628, -5.351, 7.374], [-3.628, -1.782, 7.374], [-7.196, -12.488, 7.374], [-3.628, -12.488, 7.374], [-5.396, -10.704, 8.092], [-5.396, -7.136, 8.092], [-5.396, -3.567, 8.092], [-8.965, -10.704, 8.092], [-1.828, -7.136, 8.092], [-1.828, -3.567, 8.092], [-5.396, -14.273, 8.092], [-8.965, -14.273, 8.092], [-5.349, -8.92, 9.068], [-5.349, -5.351, 9.068], [-5.349, -1.782, 9.068], [-8.918, -8.92, 9.068], [-1.78, -5.351, 9.068], [-1.78, -1.782, 9.068], [-5.349, -12.488, 9.068], [-8.918, -12.488, 9.068], [-7.137, -8.922, 10.091], [-7.137, -5.353, 10.091], [-7.137, -1.784, 10.091], [-3.569, -8.922, 10.091], [-3.569, -5.353, 10.091], [-3.569, -1.784, 10.091], [-7.137, -12.49, 10.091], [-3.569, -12.49, 10.091], [-5.365, -10.71, 10.741], [-5.367, -7.141, 10.728], [-5.372, -3.57, 10.736], [-8.93, -10.711, 10.722], [-1.802, -7.138, 10.738], [-1.799, -3.571, 10.73], [-1.795, -0.003, 10.726], [-5.367, -0.002, 10.735], [-7.137, -10.72, 11.654], [-7.137, -7.154, 11.655], [-7.142, -3.583, 11.664], [-3.558, -10.72, 11.646], [-3.575, -7.16, 11.663], [-3.571, -3.586, 11.652], [-7.132, -14.294, 11.645], [-10.707, -14.289, 11.655], [-7.457, -8.937, 12.668], [-7.414, -5.375, 12.697], [-7.443, -1.794, 12.686], [-3.88, -8.949, 12.682], [-3.862, -5.366, 12.676], [-3.872, -1.798, 12.684], [-7.347, -12.51, 12.671], [-3.79, -12.496, 12.681], [-5.722, -10.722, 13.497], [-5.654, -7.163, 13.447], [-5.689, -3.573, 13.454], [-9.254, -10.729, 13.45], [-2.118, -7.16, 13.458], [-2.104, -3.592, 13.437], [-5.701, -14.28, 13.452], [-9.282, -14.272, 13.464], [-5.379, -8.943, 14.308], [-5.436, -5.366, 14.272], [-5.457, -1.783, 14.289], [-8.942, -8.945, 14.286], [-1.878, -5.376, 14.293], [-1.912, -1.8, 14.275], [-5.959, -12.512, 14.335], [-9.512, -12.497, 14.334], [-7.215, -8.819, 15.328], [-7.261, -5.365, 15.364], [-7.307, -1.804, 15.357], [-3.637, -8.987, 15.358], [-3.697, -5.349, 15.307], [-3.714, -1.761, 15.312], [-7.697, -12.467, 15.341], [-4.12, -12.542, 15.388], [-10.722, -4.98, 17.552], [-7.24, -3.557, 17.027], [-10.934, -1.403, 17.558], [-11.544, -11.146, 17.27], [-10.271, -8.354, 17.559], [-14.194, -7.145, 17.008], [-11.046, -14.369, 17.066], [-15.064, -11.957, 17.566], [-12.331, -3.748, 20.386], [-8.917, -2.282, 20.324], [-5.849, -0.168, 20.367], [-14.199, -9.389, 20.066], [-11.477, -7.281, 20.498], [-8.206, -5.842, 20.249], [-13.194, -12.992, 20.32], [-10.248, -10.873, 20.494], [-10.131, -4.781, 23.299], [-7.008, -2.996, 23.299], [-11.023, -1.212, 23.299], [-12.361, -10.134, 23.299], [-9.238, -8.349, 23.299], [-13.253, -6.565, 23.299], [-11.469, -13.702, 23.299], [-15.484, -11.918, 23.299], [-12.138, -3.889, 26.276], [-9.016, -2.104, 26.276], [-5.893, -0.32, 26.276], [-14.368, -9.242, 26.276], [-11.246, -7.457, 26.276], [-8.123, -5.673, 26.276], [-13.476, -12.81, 26.276], [-10.354, -11.026, 26.276]]}, "structure_relaxed_by_DFT": {"cell_angstrom": [[-7.137, 0.0, 0.0], [-3.569, -14.274, 0.0], [0.0, 0.0, 31.776]], "elements": ["O", "O", "O", "O", "O", "O", "O", "O", "Hf", "Hf", "Hf", "Hf", "Hf", "Hf", "Hf", "Hf", "O", "O", "O", "O", "O", "O", "O", "O", "O", "O", "O", "O", "O", "O", "O", "O", "Hf", "Hf", "Hf", "Hf", "Hf", "Hf", "Hf", "Hf", "O", "O", "O", "O", "O", "O", "O", "O", "O", "O", "O", "O", "O", "O", "O", "O", "Hf", "Hf", "Hf", "Hf", "Hf", "Hf", "Hf", "Hf", "O", "O", "O", "O", "O", "O", "O", "O", "O", "O", "O", "O", "O", "O", "O", "O", "Hf", "Hf", "Hf", "Hf", "Hf", "Hf", "Hf", "Hf", "O", "O", "O", "O", "O", "O", "O", "O", "Na", "Na", "Na", "Na", "Na", "Na", "Na", "Na", "Na", "Na", "Na", "Na", "Na", "Na", "Na", "Na", "Na", "Na", "Na", "Na", "Na", "Na", "Na", "Na", "Na", "Na", "Na", "Na", "Na", "Na", "Na", "Na"], "positions_angstrom": [[-5.413, -10.703, 5.5], [-5.413, -7.135, 5.5], [-5.413, -3.566, 5.5], [-8.982, -10.703, 5.5], [-1.844, -7.135, 5.5], [-1.844, -3.566, 5.5], [-5.413, -14.272, 5.5], [-8.982, -14.272, 5.5], [-7.2, -10.704, 6.44], [-7.2, -7.135, 6.44], [-7.2, -3.566, 6.44], [-3.631, -10.704, 6.44], [-3.631, -7.135, 6.44], [-3.631, -3.566, 6.44], [-7.2, -14.272, 6.44], [-3.631, -14.272, 6.44], [-7.196, -8.92, 7.374], [-7.196, -5.351, 7.374], [-7.196, -1.782, 7.374], [-3.628, -8.92, 7.374], [-3.628, -5.351, 7.374], [-3.628, -1.782, 7.374], [-7.196, -12.488, 7.374], [-3.628, -12.488, 7.374], [-5.396, -10.704, 8.092], [-5.396, -7.136, 8.092], [-5.396, -3.567, 8.092], [-8.965, -10.704, 8.092], [-1.828, -7.136, 8.092], [-1.828, -3.567, 8.092], [-5.396, -14.273, 8.092], [-8.965, -14.273, 8.092], [-5.349, -8.92, 9.068], [-5.349, -5.351, 9.068], [-5.349, -1.782, 9.068], [-8.918, -8.92, 9.068], [-1.78, -5.351, 9.068], [-1.78, -1.782, 9.068], [-5.349, -12.488, 9.068], [-8.918, -12.488, 9.068], [-7.137, -8.922, 10.091], [-7.137, -5.353, 10.091], [-7.137, -1.784, 10.091], [-3.569, -8.922, 10.091], [-3.569, -5.353, 10.091], [-3.569, -1.784, 10.091], [-7.137, -12.49, 10.091], [-3.569, -12.49, 10.091], [-5.348, -10.716, 10.711], [-5.348, -7.139, 10.703], [-5.355, -3.577, 10.69], [-8.915, -10.712, 10.711], [-1.78, -7.151, 10.69], [-1.778, -3.578, 10.733], [-1.78, -0.005, 10.694], [-5.344, -0.015, 10.696], [-7.132, -10.743, 11.71], [-7.141, -7.176, 11.687], [-7.134, -3.607, 11.719], [-3.566, -10.744, 11.701], [-3.562, -7.176, 11.693], [-3.577, -3.606, 11.69], [-7.131, -14.313, 11.693], [-10.703, -14.313, 11.685], [-7.065, -8.95, 12.68], [-7.132, -5.399, 12.684], [-7.118, -1.81, 12.68], [-3.583, -8.956, 12.673], [-3.53, -5.384, 12.669], [-3.527, -1.824, 12.675], [-7.131, -12.527, 12.682], [-3.479, -12.53, 12.658], [-5.316, -10.809, 13.387], [-5.304, -7.178, 13.367], [-5.327, -3.614, 13.285], [-8.884, -10.683, 13.373], [-1.753, -7.176, 13.327], [-1.717, -3.602, 13.494], [-5.327, -14.308, 13.342], [-8.879, -14.313, 13.346], [-5.306, -9.005, 14.253], [-5.265, -5.388, 14.24], [-5.311, -1.836, 14.226], [-8.872, -8.889, 14.355], [-1.69, -5.425, 14.366], [-1.74, -1.777, 14.383], [-5.394, -12.6, 14.384], [-8.945, -12.492, 14.225], [-7.049, -9.006, 15.303], [-6.971, -5.35, 15.307], [-7.002, -1.852, 15.304], [-3.568, -9.004, 15.302], [-3.567, -5.354, 15.301], [-3.624, -1.88, 15.302], [-7.233, -12.503, 15.311], [-3.515, -12.502, 15.288], [-10.567, -3.646, 16.977], [-7.07, -3.594, 16.955], [-10.647, -0.07, 16.926], [-10.754, -10.8, 16.933], [-10.521, -7.222, 16.907], [-14.252, -7.165, 16.912], [-10.794, -14.324, 16.905], [-14.31, -10.744, 16.958], [-12.296, -2.686, 19.998], [-8.834, -1.607, 19.887], [-5.663, 0.959, 19.968], [-14.048, -8.806, 20.032], [-11.624, -6.201, 19.97], [-8.202, -5.254, 19.949], [-12.917, -12.264, 19.875], [-10.257, -9.692, 20.06], [-10.106, -4.149, 22.961], [-6.983, -2.365, 22.961], [-10.998, -0.58, 22.961], [-12.336, -9.502, 22.961], [-9.214, -7.718, 22.961], [-13.228, -5.933, 22.961], [-11.444, -13.071, 22.961], [-15.459, -11.286, 22.961], [-12.113, -3.257, 25.937], [-8.991, -1.473, 25.937], [-5.868, 0.312, 25.937], [-14.344, -8.61, 25.937], [-11.221, -6.826, 25.937], [-8.099, -5.041, 25.937], [-13.452, -12.178, 25.937], [-10.329, -10.394, 25.937]]}, "work_of_adhesion_is_capped": "The calculated work to part is larger than the metal's own work of cohesion, so the work of adhesion is the latter. The work to part is the interface's, and a margin of under about 0.1 J/m² doesn't settle which would break first.", "notes_on_the_results": {"warnings": ["The first layer's atoms have moved sideways against one another by 1.3 Å in rms, so that layer has turned or rearranged under the rest of the film, and the results are for that structure. In PET-MAD this placing takes 0.78 J/m² to part, against a median of 0.78 for all 16."]}, "run_times": ["search of a film's placings with PET-MAD (128 atoms): 200 s on 16 vCPUs (AMD EPYC).", "r²SCAN+rVV10 relaxation of a slab, 5 runs (32 to 128 atoms): 28 to 3,187 s each on 16 vCPUs (AMD EPYC).", "r²SCAN+rVV10 levels of a slab (128 atoms): 126 s on 16 vCPUs (AMD EPYC)."]}